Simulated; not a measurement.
{"material": "amorphous B₁O₁.₀₉N₀.₂₇ on GaN", "family": "amorphous insulators on GaN and silicon carbide", "design": {"channel": "GaN", "host": "B", "guest": null, "share": 0.2, "nitrogen": 0.2}, "what": "one cell of amorphous B₁O₁.₀₉N₀.₂₇", "formula": "B58N16O63", "method": "Quenched from the melt with the learned potential PET-MAD, which also gave the vibrations, and relaxed with its cell in r²SCAN (our DFT code). The gap with vibrations is from one snapshot, so its difference from the gap at rest is noisy. A gap is at Γ. It passes over one filled level for every 20 anions, and up to as many empty ones that are spread over fewer than ten atoms. The optical permittivity is from r²SCAN in VASP.", "check_against_measurements": {"summary": "Barriers for holes were compared with 18 photoemission values from three groups, mostly of simple oxides on GaN. A change of insulator within one group's values was 0.63 eV off, against 1.03 eV for predicting no change, but among the metal oxides alone it was hardly better than predicting no change. Barriers for electrons failed the same check (1.6 eV off, no better than no change), and oxynitrides, the interface's own dipole and the other properties are unchecked.", "properties": {"barrier for holes": {"bar": "missed, with an error in a change of 0.63 eV, where 0.5 was allowed and predicting no change gives 1.03", "least_change_taken_as_resolved": "0.65 eV"}}, "failed": {"barrier for electrons": "an error in a change of 1.63 eV, against a bar of 0.50 and 1.60 for predicting no change"}}, "known_limit": "Against 12 measured cases on GaN and SiC, ten of this method's conduction edges were within about 0.8 eV, as often high as low. MgO's was about 3 eV too low, and that of an oxide of Al and Ti 1.5 eV too high. So a change in the barrier for electrons between insulators was no better than predicting none.", "caveats": ["By our own rule, a cell is partly crystallised if its cations' strongest Bragg peak is over half a perfect crystal's. Glassy ones have 0.15 to 0.4 of it, and some lie between.", "The hybrid's gaps of these glasses can miss those of real films by about 2 eV either way. Silica's is 9.9 eV against a measured 8.9 (Afanas'ev and Stesmans, 2000), and MgO's barriers on GaN are 2.3 eV for holes and 0.1 for electrons, against a measured 1.2 and 2.8 (Supardan and colleagues, 2019)."], "quench_ps": 13.8, "partly_crystallised": false, "density_g_cm3": 1.715, "optical_permittivity_zz": 2.243, "gap_ev": {"r2scan": 5.608, "hse06": 6.516, "dielectric_dependent_pbe0": 8.856, "dielectric_dependent_pbe0_with_vibrations": 8.589}, "cations": {"B": {"anions_around": 2.966, "median_bond_angstrom": 1.372}}, "largest_force_left_ev_angstrom": 0.206, "structure_from_learned_potential": {"lattice_angstrom": [[12.189, 0.0, 0.0], [0.0, 12.189, 0.0], [0.0, 0.0, 12.189]], "sites_fractional": [["B", 0.5179, 0.9519, 0.7939], ["O", 0.9383, 0.7906, 0.2208], ["N", 0.7968, 0.8924, 0.9753], ["B", 0.8056, 0.5231, 0.5713], ["O", 0.6307, 0.1957, 0.9189], ["O", 0.1706, 0.8006, 0.165], ["O", 0.9337, 0.2062, 0.7982], ["O", 0.644, 0.7486, 0.9978], ["B", 0.5295, 0.3756, 0.9661], ["B", 0.1334, 0.7185, 0.2295], ["O", 0.6594, 0.7436, 0.7204], ["O", 0.7779, 0.149, 0.6922], ["O", 0.3513, 0.5759, 0.3391], ["N", 0.7752, 0.5911, 0.6659], ["B", 0.3525, 0.9733, 0.2169], ["O", 0.2739, 0.8843, 0.6562], ["O", 0.1361, 0.7395, 0.9788], ["B", 0.1864, 0.0317, 0.0833], ["B", 0.8623, 0.6409, 0.7321], ["O", 0.2097, 0.0572, 0.9763], ["N", 0.289, 0.4373, 0.4726], ["O", 0.3938, 0.6771, 0.1789], ["B", 0.6406, 0.7575, 0.2969], ["B", 0.909, 0.9935, 0.5044], ["B", 0.8664, 0.1034, 0.2166], ["B", 0.3696, 0.2673, 0.9723], ["B", 0.3559, 0.536, 0.4429], ["B", 0.0477, 0.3016, 0.4973], ["N", 0.0297, 0.5569, 0.35], ["O", 0.3888, 0.244, 0.0806], ["B", 0.8601, 0.6298, 0.9472], ["O", 0.4418, 0.3302, 0.9129], ["B", 0.3703, 0.8449, 0.6956], ["O", 0.8928, 0.0806, 0.1114], ["B", 0.783, 0.029, 0.3722], ["O", 0.6258, 0.3903, 0.9097], ["B", 0.3335, 0.3285, 0.4534], ["O", 0.2818, 0.2294, 0.9166], ["O", 0.1004, 0.6231, 0.1805], ["B", 0.1804, 0.828, 0.6328], ["B", 0.3674, 0.7799, 0.1445], ["O", 0.5135, 0.2523, 0.2278], ["B", 0.0243, 0.557, 0.233], ["B", 0.8782, 0.9432, 0.9115], ["B", 0.513, 0.5356, 0.5753], ["B", 0.9836, 0.5161, 0.0547], ["B", 0.0634, 0.6864, 0.7335], ["N", 0.5243, 0.1476, 0.3986], ["O", 0.4197, 0.9023, 0.7782], ["N", 0.9643, 0.6242, 0.0005], ["O", 0.5842, 0.5813, 0.0657], ["B", 0.4797, 0.8277, 0.4061], ["B", 0.1782, 0.4731, 0.4886], ["N", 0.5209, 0.9387, 0.4195], ["O", 0.069, 0.6383, 0.8335], ["O", 0.3974, 0.0414, 0.2944], ["N", 0.5215, 0.3933, 0.0833], ["B", 0.026, 0.84, 0.4953], ["O", 0.4088, 0.3164, 0.3715], ["O", 0.1122, 0.2293, 0.555], ["O", 0.586, 0.1572, 0.7345], ["B", 0.9913, 0.4993, 0.4483], ["B", 0.6002, 0.1786, 0.4829], ["O", 0.1709, 0.59, 0.4855], ["O", 0.5747, 0.586, 0.6521], ["O", 0.7687, 0.2977, 0.8205], ["N", 0.9612, 0.6719, 0.6753], ["B", 0.6338, 0.8387, 0.669], ["O", 0.7395, 0.4421, 0.5308], ["B", 0.6682, 0.6383, 0.6793], ["B", 0.9202, 0.9819, 0.712], ["B", 0.5417, 0.4998, 0.1287], ["O", 0.395, 0.7832, 0.4621], ["B", 0.84, 0.7745, 0.2318], ["B", 0.9154, 0.1758, 0.3914], ["N", 0.1266, 0.1742, 0.8274], ["O", 0.5477, 0.7515, 0.3482], ["O", 0.6083, 0.9286, 0.7319], ["B", 0.2185, 0.247, 0.5886], ["O", 0.1508, 0.7205, 0.3407], ["O", 0.2684, 0.0109, 0.1557], ["N", 0.732, 0.7552, 0.2468], ["O", 0.5405, 0.433, 0.5372], ["O", 0.3006, 0.2395, 0.5122], ["N", 0.8598, 0.0846, 0.4432], ["N", 0.0307, 0.4336, 0.9891], ["O", 0.5281, 0.0343, 0.8717], ["B", 0.2032, 0.7748, 0.0593], ["N", 0.0726, 0.4173, 0.491], ["B", 0.9811, 0.034, 0.0618], ["B", 0.0782, 0.4036, 0.9018], ["B", 0.4812, 0.0393, 0.3711], ["B", 0.1706, 0.2754, 0.7798], ["O", 0.1177, 0.8681, 0.5504], ["O", 0.4154, 0.7506, 0.6521], ["B", 0.4788, 0.2386, 0.3324], ["O", 0.9686, 0.9959, 0.9559], ["O", 0.5021, 0.5242, 0.2317], ["O", 0.397, 0.8689, 0.2077], ["O", 0.7217, 0.9477, 0.4186], ["B", 0.4086, 0.7087, 0.5478], ["B", 0.4181, 0.5965, 0.2521], ["O", 0.973, 0.9244, 0.4438], ["B", 0.0584, 0.6688, 0.9406], ["O", 0.0794, 0.0297, 0.1167], ["N", 0.9071, 0.5508, 0.5166], ["O", 0.8829, 0.961, 0.6091], ["O", 0.9209, 0.1799, 0.2786], ["B", 0.6286, 0.9231, 0.473], ["O", 0.9834, 0.7359, 0.4863], ["O", 0.7793, 0.0466, 0.262], ["O", 0.2421, 0.2737, 0.6933], ["B", 0.676, 0.2947, 0.881], ["B", 0.668, 0.6386, 0.023], ["O", 0.8446, 0.6613, 0.8406], ["O", 0.6363, 0.847, 0.5568], ["B", 0.8259, 0.2147, 0.7704], ["O", 0.6457, 0.2816, 0.4869], ["O", 0.9595, 0.4976, 0.1648], ["B", 0.4716, 0.2982, 0.1357], ["O", 0.8671, 0.9364, 0.7982], ["O", 0.1542, 0.739, 0.6949], ["O", 0.7689, 0.5966, 0.0073], ["B", 0.9519, 0.6565, 0.5576], ["B", 0.5826, 0.1276, 0.8443], ["B", 0.1168, 0.6274, 0.3924], ["B", 0.6693, 0.1365, 0.6632], ["O", 0.0144, 0.0422, 0.727], ["B", 0.2036, 0.1462, 0.9109], ["B", 0.6423, 0.3876, 0.5216], ["O", 0.3139, 0.7886, 0.044], ["N", 0.4215, 0.5922, 0.5271], ["O", 0.1329, 0.3774, 0.813], ["O", 0.638, 0.1041, 0.5592], ["B", 0.0219, 0.1358, 0.7863], ["O", 0.9557, 0.2634, 0.4481], ["B", 0.7197, 0.8233, 0.9835]]}, "structure_after_r2scan": {"lattice_angstrom": [[12.153, 0.036, -0.666], [0.036, 11.887, -0.146], [-0.666, -0.146, 12.502]], "sites_fractional": [["B", 0.5381, 0.9488, 0.7617], ["O", 0.9331, 0.8613, 0.2197], ["N", 0.795, 0.885, 0.9698], ["B", 0.7855, 0.544, 0.5452], ["O", 0.6847, 0.1744, 0.9073], ["O", 0.0729, 0.8088, 0.1068], ["O", 0.962, 0.2464, 0.8025], ["O", 0.6626, 0.7168, 0.971], ["B", 0.5464, 0.3334, 0.981], ["B", 0.0169, 0.7687, 0.1929], ["O", 0.6741, 0.7599, 0.6995], ["O", 0.7995, 0.19, 0.6927], ["O", 0.3581, 0.5471, 0.3176], ["N", 0.7643, 0.5864, 0.6521], ["B", 0.335, 0.9812, 0.2232], ["O", 0.3177, 0.7399, 0.7127], ["O", 0.1349, 0.6708, 0.981], ["B", 0.1579, 0.0294, 0.0856], ["B", 0.8568, 0.6141, 0.7322], ["O", 0.1691, 0.0301, 0.9777], ["N", 0.2683, 0.4568, 0.4589], ["O", 0.3798, 0.6719, 0.1788], ["B", 0.6426, 0.7796, 0.2509], ["B", 0.9318, 0.9977, 0.5402], ["B", 0.8648, 0.1237, 0.2383], ["B", 0.4, 0.1997, 0.9847], ["B", 0.3423, 0.5436, 0.422], ["B", 0.0508, 0.3418, 0.5152], ["N", 0.9739, 0.5906, 0.3328], ["O", 0.3984, 0.2199, 0.0927], ["B", 0.8635, 0.5714, 0.9395], ["O", 0.479, 0.2505, 0.9319], ["B", 0.3986, 0.8091, 0.6858], ["O", 0.8753, 0.1124, 0.1319], ["B", 0.7992, 0.0297, 0.383], ["O", 0.6363, 0.3661, 0.9323], ["B", 0.3131, 0.3435, 0.4676], ["O", 0.3261, 0.1304, 0.9293], ["O", 0.9487, 0.672, 0.1591], ["B", 0.2119, 0.7294, 0.6679], ["B", 0.3373, 0.7743, 0.1614], ["O", 0.4878, 0.2947, 0.2536], ["B", 0.953, 0.5764, 0.2171], ["B", 0.855, 0.9634, 0.9175], ["B", 0.4944, 0.5603, 0.5611], ["B", 0.0084, 0.471, 0.0713], ["B", 0.0672, 0.6144, 0.7368], ["N", 0.52, 0.1615, 0.4002], ["O", 0.4506, 0.8777, 0.7646], ["N", 0.9725, 0.5436, 0.9815], ["O", 0.603, 0.5697, 0.0694], ["B", 0.4692, 0.8413, 0.338], ["B", 0.1598, 0.5034, 0.4523], ["N", 0.5284, 0.9441, 0.3856], ["O", 0.0813, 0.5593, 0.8307], ["O", 0.3858, 0.0588, 0.2907], ["N", 0.524, 0.3792, 0.0844], ["B", 0.0607, 0.8338, 0.5609], ["O", 0.3686, 0.3044, 0.3854], ["O", 0.1241, 0.3208, 0.604], ["O", 0.6097, 0.1682, 0.7257], ["B", 0.9632, 0.5254, 0.4272], ["B", 0.6052, 0.1986, 0.4795], ["O", 0.1586, 0.6173, 0.4236], ["O", 0.5584, 0.6141, 0.6417], ["O", 0.7915, 0.3207, 0.8414], ["N", 0.9583, 0.644, 0.6907], ["B", 0.6397, 0.847, 0.6345], ["O", 0.7022, 0.4918, 0.48], ["B", 0.6644, 0.6491, 0.6648], ["B", 0.9052, 0.0009, 0.7317], ["B", 0.5499, 0.4925, 0.1234], ["O", 0.3995, 0.7803, 0.3949], ["B", 0.8346, 0.8249, 0.2088], ["B", 0.935, 0.1766, 0.4173], ["N", 0.15, 0.1765, 0.8405], ["O", 0.5542, 0.7651, 0.2942], ["O", 0.6056, 0.9437, 0.6815], ["B", 0.2324, 0.2994, 0.6315], ["O", 0.0937, 0.7453, 0.2876], ["O", 0.2458, 0.0041, 0.1577], ["N", 0.7321, 0.7893, 0.2049], ["O", 0.5199, 0.4521, 0.5277], ["O", 0.3035, 0.2793, 0.5554], ["N", 0.8909, 0.0731, 0.4536], ["N", 0.1042, 0.4043, 0.0577], ["O", 0.5594, 0.028, 0.8426], ["B", 0.1513, 0.7547, 0.0572], ["N", 0.0543, 0.4484, 0.4628], ["B", 0.9557, 0.0688, 0.0751], ["B", 0.1658, 0.3777, 0.9848], ["B", 0.4824, 0.0517, 0.3628], ["B", 0.2149, 0.2767, 0.825], ["O", 0.1629, 0.8204, 0.6152], ["O", 0.4242, 0.8113, 0.5821], ["B", 0.4544, 0.2527, 0.345], ["O", 0.9296, 0.0379, 0.9697], ["O", 0.5092, 0.5261, 0.2175], ["O", 0.384, 0.8696, 0.2265], ["O", 0.733, 0.9506, 0.4191], ["B", 0.408, 0.7381, 0.4954], ["B", 0.4185, 0.5848, 0.2412], ["O", 0.0277, 0.9395, 0.5311], ["B", 0.0629, 0.5924, 0.9323], ["O", 0.0617, 0.0608, 0.1244], ["N", 0.8902, 0.5661, 0.5077], ["O", 0.8739, 0.9759, 0.6256], ["O", 0.9271, 0.1946, 0.3081], ["B", 0.6343, 0.9176, 0.4474], ["O", 0.9927, 0.7445, 0.5281], ["O", 0.7834, 0.0607, 0.2776], ["O", 0.2685, 0.2965, 0.7386], ["B", 0.7043, 0.2879, 0.8923], ["B", 0.6827, 0.6093, 0.0131], ["O", 0.8392, 0.6147, 0.8384], ["O", 0.6416, 0.8375, 0.5259], ["B", 0.85, 0.2504, 0.7791], ["O", 0.6398, 0.3083, 0.4809], ["O", 0.9585, 0.473, 0.1656], ["B", 0.4673, 0.2994, 0.1466], ["O", 0.8406, 0.965, 0.8056], ["O", 0.1575, 0.6325, 0.6829], ["O", 0.7776, 0.5547, 0.0015], ["B", 0.9483, 0.6554, 0.574], ["B", 0.6173, 0.1228, 0.8273], ["B", 0.0754, 0.6571, 0.3492], ["B", 0.6906, 0.1638, 0.6585], ["O", 0.0043, 0.0548, 0.7588], ["B", 0.2142, 0.1073, 0.917], ["B", 0.6204, 0.4184, 0.498], ["O", 0.2594, 0.7932, 0.0809], ["N", 0.4034, 0.6164, 0.5044], ["O", 0.2326, 0.3548, 0.9112], ["O", 0.6609, 0.131, 0.5538], ["B", 0.0354, 0.1576, 0.7998], ["O", 0.9771, 0.2573, 0.4886], ["B", 0.73, 0.8011, 0.9653]]}, "run_times": ["r²SCAN and HSE06 on the channel's crystal in our DFT code (4 atoms): 11 s on 16 vCPUs (Intel Xeon).", "melt, quench and vibrations of the glass with PET-MAD, 6 runs (137 atoms): 1,628 to 3,449 s each on 4 vCPUs (AMD EPYC, Intel Xeon).", "r²SCAN relaxation of the glass in our DFT code, 6 runs (137 atoms): 357 to 791 s each on 16 vCPUs (AMD EPYC, Intel Xeon).", "levels of the glass in our DFT code, once with HSE06 and twice with dielectric-dependent PBE0, 6 runs (137 atoms): 206 to 301 s each on 16 vCPUs (AMD EPYC).", "melt and quench of the insulator on the channel with PET-MAD, 10 runs (318 atoms): 726 to 1,515 s each on 16 vCPUs (AMD EPYC, Intel Xeon).", "r²SCAN relaxation of the stack in our DFT code, 10 runs (408 atoms): 439 to 1,673 s each on 16 vCPUs (AMD EPYC, Intel Xeon)."]}